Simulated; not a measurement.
{"material": "amorphous Y₀.₈Si₀.₂O₁.₆ on monolayer WSe₂", "family": "amorphous insulators on monolayer channels", "design": {"channel": "WSe2", "host": "Y", "guest": "Si", "share": 0.2, "nitrogen": 0}, "what": "one cell of amorphous Y₀.₈Si₀.₂O₁.₆", "formula": "Y32O64Si8", "method": "Quenched from the melt with the learned potential PET-MAD, which also gave the vibrations, and relaxed with its cell in r²SCAN (our DFT code). The gap with vibrations is from one snapshot, so its difference from the gap at rest is noisy. A gap is at Γ. It passes over one filled level for every 20 anions, and up to as many empty ones that are spread over fewer than ten atoms. The optical permittivity is from r²SCAN in VASP.", "check_against_measurements": {"summary": "This method failed its check, against 20 barriers for holes by photoemission on MoS₂ and WS₂ of one or more layers. A change of insulator was 1.31 eV off (root mean square), where 0.5 was allowed and predicting no change gives 1.28. The values were 1.0 eV off, and the worst, one each of TiO₂ and ZnO, 2.5 eV. Three changes of channel on silica were 0.95 eV off, against 0.57. Six conduction edges by internal photoemission were from 0.4 eV too low to 1.4 eV too high. These figures are from before hydrogen was tethered to the anions in the melt. The channel's gap, which the barrier for electrons subtracts, is unchecked, as are the density, the permittivity and the bonds.", "properties": {}}, "caveats": ["By our own rule, a cell is partly crystallised if its cations' strongest Bragg peak is over half a perfect crystal's. Glassy ones have 0.15 to 0.4 of it, and some lie between.", "The hybrid's gaps of these glasses can miss those of real films by about 2 eV either way. Silica's is 9.9 eV against a measured 8.9 (Afanas'ev and Stesmans, 2000)."], "quench_ps": 13.8, "partly_crystallised": false, "density_g_cm3": 4.591, "optical_permittivity_zz": 3.493, "gap_ev": {"r2scan": 4.328, "hse06": 5.32, "dielectric_dependent_pbe0": 6.387, "dielectric_dependent_pbe0_with_vibrations": 6.013}, "cations": {"Si": {"anions_around": 4.0, "median_bond_angstrom": 1.634}, "Y": {"anions_around": 6.406, "median_bond_angstrom": 2.303}}, "largest_force_left_ev_angstrom": 0.051, "structure_from_learned_potential": {"lattice_angstrom": [[11.386, 0.0, 0.0], [0.0, 11.386, 0.0], [0.0, 0.0, 11.386]], "sites_fractional": [["O", 0.4653, 0.7712, 0.8246], ["O", 0.0801, 0.8057, 0.101], ["O", 0.1182, 0.758, 0.3916], ["O", 0.0769, 0.5205, 0.8832], ["O", 0.6918, 0.7904, 0.014], ["O", 0.3688, 0.8027, 0.1361], ["Y", 0.5629, 0.7402, 0.1495], ["Y", 0.9394, 0.1857, 0.7668], ["Y", 0.7408, 0.6639, 0.3973], ["O", 0.5902, 0.0411, 0.9384], ["Y", 0.2907, 0.1185, 0.9409], ["O", 0.225, 0.1285, 0.4437], ["O", 0.5655, 0.272, 0.9604], ["Y", 0.0246, 0.6742, 0.545], ["Y", 0.1118, 0.3412, 0.971], ["O", 0.6138, 0.2004, 0.5776], ["Y", 0.3316, 0.7485, 0.9537], ["Y", 0.4877, 0.5324, 0.3747], ["O", 0.725, 0.5737, 0.7241], ["O", 0.9331, 0.6501, 0.7409], ["Si", 0.612, 0.0598, 0.5728], ["Y", 0.6492, 0.3967, 0.5914], ["Y", 0.9895, 0.7013, 0.9651], ["O", 0.6829, 0.9875, 0.471], ["O", 0.1523, 0.7285, 0.8574], ["O", 0.7023, 0.5084, 0.9854], ["Y", 0.8885, 0.9557, 0.4887], ["O", 0.9667, 0.8941, 0.8944], ["O", 0.7482, 0.7915, 0.7825], ["O", 0.3305, 0.8895, 0.3625], ["Si", 0.8024, 0.6941, 0.6967], ["O", 0.5197, 0.3557, 0.4303], ["O", 0.8225, 0.7378, 0.5627], ["O", 0.4812, 0.6174, 0.0088], ["Y", 0.0504, 0.9871, 0.0482], ["O", 0.7764, 0.3442, 0.4443], ["Si", 0.6925, 0.4779, 0.1242], ["O", 0.6316, 0.5563, 0.4984], ["O", 0.1637, 0.5999, 0.6616], ["Si", 0.5633, 0.1467, 0.0302], ["O", 0.8708, 0.0217, 0.0989], ["O", 0.7886, 0.3786, 0.1706], ["O", 0.0239, 0.2879, 0.1466], ["Y", 0.2765, 0.7068, 0.2956], ["Y", 0.4425, 0.9387, 0.7318], ["Y", 0.1222, 0.1747, 0.2825], ["Si", 0.1728, 0.5934, 0.8036], ["O", 0.2633, 0.392, 0.0883], ["O", 0.5673, 0.4112, 0.1631], ["O", 0.3462, 0.6281, 0.4586], ["Y", 0.1192, 0.912, 0.7593], ["O", 0.9992, 0.2855, 0.4042], ["Y", 0.4022, 0.2074, 0.4629], ["Y", 0.7402, 0.9947, 0.2414], ["O", 0.5527, 0.7136, 0.3387], ["O", 0.8086, 0.1553, 0.332], ["O", 0.8872, 0.1492, 0.5546], ["O", 0.0946, 0.0889, 0.6776], ["O", 0.2814, 0.9401, 0.8828], ["O", 0.5026, 0.7983, 0.5976], ["O", 0.3631, 0.5368, 0.2253], ["O", 0.4159, 0.1456, 0.7775], ["Y", 0.4402, 0.4291, 0.0048], ["Si", 0.3792, 0.285, 0.7495], ["O", 0.5005, 0.361, 0.7396], ["O", 0.7704, 0.3193, 0.7276], ["O", 0.6646, 0.1545, 0.1318], ["Y", 0.6229, 0.6652, 0.8811], ["O", 0.3026, 0.3138, 0.8703], ["Si", 0.8672, 0.2342, 0.4398], ["Y", 0.6334, 0.1971, 0.7927], ["O", 0.2718, 0.8604, 0.6439], ["Y", 0.6349, 0.2705, 0.2979], ["O", 0.4953, 0.1324, 0.319], ["O", 0.0957, 0.1458, 0.9269], ["O", 0.9273, 0.5986, 0.3847], ["O", 0.2075, 0.065, 0.1418], ["Y", 0.7628, 0.9387, 0.9102], ["O", 0.2615, 0.3278, 0.3134], ["O", 0.6407, 0.0144, 0.7053], ["Y", 0.849, 0.2211, 0.0605], ["O", 0.5696, 0.9196, 0.2234], ["Y", 0.3883, 0.9971, 0.2076], ["O", 0.0286, 0.0054, 0.3667], ["O", 0.9445, 0.6054, 0.1253], ["O", 0.6977, 0.5902, 0.213], ["O", 0.1436, 0.5257, 0.2516], ["O", 0.47, 0.0329, 0.5515], ["Y", 0.3619, 0.6836, 0.6391], ["Y", 0.959, 0.4558, 0.2511], ["Y", 0.1804, 0.9386, 0.4752], ["Y", 0.5114, 0.8749, 0.4304], ["O", 0.8267, 0.8404, 0.3283], ["Si", 0.2555, 0.4401, 0.2249], ["O", 0.4295, 0.1323, 0.0743], ["O", 0.0183, 0.3464, 0.6974], ["O", 0.0267, 0.8632, 0.5899], ["O", 0.3052, 0.2922, 0.6278], ["Y", 0.1236, 0.2464, 0.5737], ["Y", 0.9815, 0.747, 0.255], ["O", 0.3097, 0.573, 0.8363], ["Y", 0.8856, 0.4556, 0.7928], ["O", 0.8019, 0.1277, 0.8837], ["O", 0.9268, 0.3279, 0.9246]]}, "structure_after_r2scan": {"lattice_angstrom": [[11.391, -0.077, -0.146], [-0.077, 11.358, 0.043], [-0.146, 0.043, 11.448]], "sites_fractional": [["O", 0.4666, 0.7756, 0.8294], ["O", 0.0753, 0.8087, 0.0983], ["O", 0.1148, 0.761, 0.3862], ["O", 0.0806, 0.5198, 0.8794], ["O", 0.6892, 0.792, 0.0153], ["O", 0.3663, 0.8051, 0.136], ["Y", 0.5588, 0.739, 0.1513], ["Y", 0.9432, 0.1835, 0.7685], ["Y", 0.7401, 0.6604, 0.3949], ["O", 0.5918, 0.0409, 0.943], ["Y", 0.2909, 0.1199, 0.9391], ["O", 0.2279, 0.131, 0.4462], ["O", 0.5734, 0.2718, 0.9627], ["Y", 0.0193, 0.6793, 0.5387], ["Y", 0.1133, 0.3434, 0.9712], ["O", 0.6178, 0.1934, 0.5816], ["Y", 0.3315, 0.7504, 0.9528], ["Y", 0.4791, 0.5285, 0.3848], ["O", 0.7253, 0.5679, 0.7272], ["O", 0.9322, 0.6541, 0.7483], ["Si", 0.6168, 0.0523, 0.5819], ["Y", 0.6527, 0.3926, 0.5916], ["Y", 0.9872, 0.7043, 0.9586], ["O", 0.6866, 0.9786, 0.4855], ["O", 0.1511, 0.73, 0.8569], ["O", 0.6756, 0.503, 0.9923], ["Y", 0.8913, 0.9631, 0.4795], ["O", 0.9658, 0.8989, 0.8895], ["O", 0.7457, 0.7869, 0.7826], ["O", 0.3324, 0.8897, 0.3637], ["Si", 0.8002, 0.69, 0.6991], ["O", 0.5191, 0.3503, 0.436], ["O", 0.8215, 0.7281, 0.5641], ["O", 0.4739, 0.6201, 0.0094], ["Y", 0.0497, 0.9906, 0.0455], ["O", 0.7751, 0.3384, 0.4439], ["Si", 0.6868, 0.476, 0.1308], ["O", 0.6347, 0.5515, 0.4965], ["O", 0.153, 0.6053, 0.6582], ["Si", 0.5651, 0.1463, 0.032], ["O", 0.8723, 0.0255, 0.0959], ["O", 0.7875, 0.3792, 0.1704], ["O", 0.0233, 0.2891, 0.1438], ["Y", 0.2743, 0.7092, 0.2942], ["Y", 0.4396, 0.9385, 0.7342], ["Y", 0.1258, 0.1788, 0.281], ["Si", 0.1704, 0.5971, 0.799], ["O", 0.2668, 0.3997, 0.0849], ["O", 0.5641, 0.4078, 0.1748], ["O", 0.34, 0.6278, 0.4606], ["Y", 0.1179, 0.9116, 0.7555], ["O", 0.9984, 0.2886, 0.3999], ["Y", 0.4084, 0.1992, 0.4757], ["Y", 0.743, 0.9914, 0.2317], ["O", 0.5497, 0.7085, 0.3399], ["O", 0.8079, 0.1447, 0.3394], ["O", 0.8986, 0.1521, 0.5548], ["O", 0.0986, 0.0902, 0.6832], ["O", 0.2808, 0.942, 0.8808], ["O", 0.5, 0.7946, 0.6017], ["O", 0.364, 0.544, 0.2286], ["O", 0.4173, 0.1452, 0.7778], ["Y", 0.4487, 0.4285, 0.0069], ["Si", 0.3828, 0.2853, 0.7506], ["O", 0.5062, 0.3583, 0.7365], ["O", 0.7765, 0.3153, 0.7256], ["O", 0.6647, 0.154, 0.1372], ["Y", 0.6199, 0.6641, 0.8834], ["O", 0.3118, 0.3157, 0.8713], ["Si", 0.8695, 0.2334, 0.4387], ["Y", 0.6362, 0.1977, 0.7954], ["O", 0.2693, 0.8617, 0.6431], ["Y", 0.6312, 0.2652, 0.304], ["O", 0.4913, 0.1291, 0.325], ["O", 0.097, 0.1506, 0.9264], ["O", 0.9264, 0.5969, 0.3783], ["O", 0.2087, 0.0692, 0.1411], ["Y", 0.7587, 0.9385, 0.9042], ["O", 0.2558, 0.3363, 0.309], ["O", 0.6428, 0.0111, 0.7166], ["Y", 0.8467, 0.2252, 0.0571], ["O", 0.5697, 0.9178, 0.2277], ["Y", 0.3887, 0.998, 0.2092], ["O", 0.0326, 0.0138, 0.3629], ["O", 0.9403, 0.6044, 0.1156], ["O", 0.6993, 0.5924, 0.2116], ["O", 0.1435, 0.5338, 0.2396], ["O", 0.4744, 0.0256, 0.5559], ["Y", 0.356, 0.6844, 0.6394], ["Y", 0.9609, 0.456, 0.2456], ["Y", 0.1823, 0.9387, 0.4713], ["Y", 0.5148, 0.8698, 0.4337], ["O", 0.8284, 0.8403, 0.3263], ["Si", 0.2552, 0.4475, 0.2196], ["O", 0.4315, 0.1328, 0.0738], ["O", 0.0244, 0.3432, 0.6982], ["O", 0.0258, 0.8679, 0.5826], ["O", 0.3053, 0.2918, 0.6298], ["Y", 0.1229, 0.2437, 0.5728], ["Y", 0.9769, 0.7443, 0.2474], ["O", 0.3096, 0.5804, 0.8232], ["Y", 0.8958, 0.4535, 0.7839], ["O", 0.8038, 0.1291, 0.8845], ["O", 0.9274, 0.3322, 0.9236]]}, "run_times": ["r²SCAN and HSE06 on the channel in our DFT code, 2 runs (3 to 12 atoms): 24 to 45 s each on 16 vCPUs (AMD EPYC, Intel Xeon).", "melt, quench and vibrations of the glass with PET-MAD, 6 runs (104 atoms): 2,905 to 3,006 s each on 4 vCPUs (AMD EPYC).", "r²SCAN relaxation of the glass in our DFT code, 6 runs (104 atoms): 149 to 583 s each on 16 vCPUs (AMD EPYC, Intel Xeon).", "levels of the glass in our DFT code, once with HSE06 and twice with dielectric-dependent PBE0, 6 runs (104 atoms): 224 to 432 s each on 16 vCPUs (AMD EPYC, Intel Xeon).", "melt and quench of the film with PET-MAD, 16 runs (129 atoms): 1,687 to 2,812 s each on 4 vCPUs (AMD EPYC).", "relaxation of the sheet on the film with PET-MAD and D3, 16 runs (165 atoms): 199 to 352 s each on 4 vCPUs (Intel Xeon).", "r²SCAN+rVV10 relaxation of the stack in our DFT code, 16 runs (165 atoms): 76 to 188 s each on 16 vCPUs (AMD EPYC)."]}